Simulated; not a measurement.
{"formula": "NdOs4Sb12", "space_group": "Im-3", "property": "a calculation that gave no result", "of": {"calculation": "a search for hops in a learned potential", "settings": {"ion": "Sb", "by": "vacancy"}}, "method": {"name": "a search for hops in a learned potential, for the crystal as relaxed in r²SCAN", "program": "UPET 0.3.1, and our DFT code"}, "notes": ["The remaining notes are on the crystal's structure and ground state.", "Nd is calculated as trivalent, with its 4f electrons held in the core, so their moment and levels are left out. Its PAW file is pslibrary's, regenerated with an added f projector that was set by agreement with VASP.", "The ground state's values with spin–orbit coupling are our DFT code's without it, plus the changes that VASP finds in r²SCAN, since our DFT code can't add it with our PAW files that hold 4f electrons in the core."], "structure": {"cell": {"a": 9.362}, "sites": [["Nd", "2a", 0, 0, 0], ["Os", "8c", 0.25, 0.25, 0.25], ["Sb", "24g", 0, 0.1565, 0.3396]], "relaxed_in": "r²SCAN", "starting_structure": "a calculated one from the Materials Project"}, "ground_state": {"method": "r²SCAN", "program": "our DFT code", "energy_above_hull_meV_per_atom": 0, "magnetic_order_without_4f_moments": "none"}, "notes_on_the_results": {"notes": ["No barrier is given for Sb by vacancies, since the search in the learned potential failed to reach the saddle of a hop that may decide the barrier. So DFT had no sound path to calculate. The search ran in the learned potential PET-OMat, in a supercell of 68 atoms that repeats every 13.2 Å, with the crystal's lattice held. The vacancy and its saddles were then relaxed again in a cell of 272 atoms (18.7 Å), whose energies are given. In PET-OMat the perfect supercell is slightly unstable: relaxed from small random shifts, its atoms end up to 0.38 Å from their sites, and its energy falls by 1.9 meV per atom, or 0.13 eV in all. The hops are those of the distorted supercell, with one of each kind standing for the rest. Energies are counted from the vacancy's lowest form. The lowest hops are one of 3.00 Å along ⟨100⟩, with its saddle at 1.47 eV; one of 3.55 Å along ⟨201⟩, at 1.65 eV. Of 6 candidate hops, 2 were followed to a saddle. As the potential relaxes them, without DFT, the hops that it followed to a saddle cross the crystal in all three directions at 1.65 eV, which is at best an upper limit. That figure doesn't count as a value. Halfway along, and roughly relaxed by the potential in the smaller cell, one hop whose saddle wasn't reached lies at 1.85 eV. The search broke down there, so that is no result. Every barrier, place, length and energy here, but the perfect crystal's, comes from structures that the learned potential relaxed and DFT didn't. Fixed settings of the search for hops, unless a run says otherwise: BFGS relaxes the defect's forms to 0.015 eV/Å or for 150 steps, whichever comes first. Each hop is first relaxed halfway along, in up to 5 of the roomiest ways past the atoms in between. Only hops that may bear on a barrier, and a few more, get a band, by one of those ways. Another way gets one only if its middle lies below that band's top, so a lower way can be missed. A band starts with 5 to 9 images between its ends, and has springs of 1 eV/Å² and the improved tangent. FIRE moves it to 0.3 eV/Å or for 25 steps, and then, with its top image climbing and looser limits for the others, to 0.04 eV/Å or for 80 steps. A band that passes a resting place is split there. A top image that hasn't settled is then moved on its own, by BFGS. A hop is given up if its ends relax to other places, if over 0.12 eV/Å is left on its top image, or if an atom jumps over 2.2 Å between images. In a larger cell BFGS relaxes each form and saddle to 0.01 eV/Å or for 110 steps, with a saddle kept from moving along its unstable mode, or along its band if none is found. It counts as lost there if its fastest atom's distance to one of its 4 nearest neighbours changes by over 0.3 Å. Any band still running 120 minutes into the search is stopped, and so is any relaxation at 180 minutes. Fixed settings of the denser bands in PET-OMat: up to 12 hops that still have no saddle, and may decide the easiest path or the barrier that was asked for, get such bands from two starts, and keep the lower. Those have 7 to 35 images between their ends, whatever number the run has set, and springs of 5 eV/Å². FIRE moves them whole for up to 250 steps, and only then do their top images climb, by BFGS. They are given up 220 minutes into the search, and in this potential the search's other two limits on time are 180 minutes longer than usual. Within one search, any second potential only recalculates the energies, with no atom moved, and its figures aren't given here.", "The remaining notes are on the crystal's structure and ground state.", "The ground state's Fermi level lies about 0.6 eV below a gap of about 0.4 eV, with 1 hole between them for every 17 atoms."]}, "run_times": {"this_calculation": ["The learned potential PET-OMat, relaxations and nudged elastic bands for a vacancy's hops, then single points of the smaller cell in MACE-MPA-0 (67 atoms, at least 2 paths, minima and saddles relaxed again with 271 atoms): 6.0 min on 16 vCPUs (AMD EPYC)."]}}